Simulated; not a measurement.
{"formula": "LaLuO3", "space_group": "Pnma", "property": "a calculation that gave no result", "of": {"calculation": "a search for hops in a learned potential", "settings": {"ion": "O", "by": "interstitial"}}, "method": {"name": "a search for hops in a learned potential, for the crystal as relaxed in r²SCAN", "program": "UPET 0.3.1, and the DFT code"}, "notes": ["The remaining notes are on the crystal's structure and ground state.", "The gap in r²SCAN is typically 20 to 30% too narrow, by our tests."], "structure": {"cell": {"a": 6.009, "b": 8.373, "c": 5.818}, "sites": [["La", "4c", 0.0491, 0.25, 0.4856], ["Lu", "4a", 0, 0, 0], ["O", "4c", 0.4498, 0.25, 0.62], ["O", "8d", 0.1963, 0.5637, 0.6947]], "relaxed_in": "r²SCAN", "starting_structure": "a calculated one from the Materials Project"}, "ground_state": {"method": "r²SCAN", "program": "dft", "energy_above_hull_meV_per_atom": 0, "magnetic_order": "none"}, "notes_on_the_results": {"notes": ["No barrier is given for interstitial O, since the search in the learned potential failed to reach the saddle of a hop that may decide the barrier, and a second search, in PET-OMat, gave no sound path either. So DFT had no sound path to calculate. The search ran in the learned potential PET-MAD, in a supercell of 80 atoms that repeats every 11.6 Å, with the crystal's lattice held. The interstitial and its saddles were then relaxed again in a cell of 320 atoms (16.7 Å), whose energies are given. The potential has no notion of charge. The interstitial can rest in several forms. The lowest turned up only along one of the paths, and is a pair of O atoms 2.47 Å apart that share one O2 site. Form A, which is 0.17 eV higher, is at (0.15, 0.25, 0.14), with 2 Lu at 2.22 Å and 2 La at 2.28 to 2.35 Å. Form B, which is 0.66 eV higher, is a pair of O atoms 2.33 Å apart that share one O1 site. Energies are counted from the interstitial's lowest form. The interstitial's lowest hops are one from form B to form B, in which 4 atoms move together, by 2.70, 2.50, 1.42 and 0.94 Å, with its saddle at 0.69 eV; one from form A to form B, in which 2 atoms move together, by 1.51 and 0.94 Å, at 0.69 eV; one from form B to form B, in which 3 atoms move together, by 1.42, 1.40 and 0.94 Å, at 0.83 eV; one from form A to form B, in which 3 atoms move together, by 3.69, 2.49 and 0.94 Å, at 0.85 eV; one from form B to form B, in which 4 atoms move together, by 2.85, 2.50, 0.94 and 0.94 Å, at 0.85 eV. Of 40 candidate hops, 9 were followed to a saddle. As the potential relaxes them, without DFT, the hops that it followed to a saddle cross the crystal along b at 0.69 eV, which is at best an upper limit. That figure doesn't count as a value. Halfway along, and roughly relaxed by the potential in the smaller cell, one hop whose saddle wasn't reached lies at 0.20 eV. The search broke down there, so that is no result. The search was then repeated with PET-OMat as the potential. As the potential relaxes them, without DFT, the hops that it followed to a saddle cross the crystal along a at 0.41 eV, which fails a check and may be far off. That figure doesn't count as a value. Halfway along, and roughly relaxed by the potential in the smaller cell, one hop whose saddle wasn't reached lies at 0.24 eV. The search broke down there, so that is no result. Its band had its highest image at 4.43 eV when given up, which is no result either. Every barrier, place, length and energy here, but the perfect crystal's, comes from structures that the learned potential relaxed and DFT didn't. Fixed settings of the search for hops, unless a run says otherwise: BFGS relaxes the defect's forms to 0.015 eV/Å or for 150 steps, whichever comes first. A band starts with 5 to 9 images between its ends, and has springs of 1 eV/Å² and the improved tangent. FIRE moves it to 0.3 eV/Å or for 25 steps, and then, with its top image climbing and looser limits for the others, to 0.04 eV/Å or for 80 steps. A band that passes a resting place is split there. A top image that hasn't settled is then moved on its own, by BFGS. A hop is given up if its ends relax to other places, if over 0.12 eV/Å is left on its top image, or if an atom jumps over 2.2 Å between images. In a larger cell BFGS relaxes each form and saddle to 0.01 eV/Å or for 110 steps, with a saddle kept from moving along its band. Any band still running 120 minutes into the search is stopped, and so is any relaxation at 180 minutes. Within one search, any second potential only recalculates the energies, with no atom moved, and its figures aren't given here.", "In hindsight, the atoms don't move in step in the hops whose moves are 2.70, 2.50, 1.42 and 0.94 Å; and 2.85, 2.50, 0.94 and 0.94 Å, though they're said to move together. At the top of each path, at least one of them has under a third of the fastest one's pace, for the length of its move."]}, "run_times": {"this_calculation": ["The learned potential PET-MAD, relaxations and nudged elastic bands for an interstitial's hops (81 atoms, at least 9 paths, minima and saddles relaxed again with 321 atoms): 87 min on 16 vCPUs (AMD EPYC).", "The learned potential PET-OMat, relaxations and nudged elastic bands for an interstitial's hops (81 atoms, at least 16 paths, minima and saddles relaxed again with 321 atoms): 39 min on 16 vCPUs (AMD EPYC).", "Together these used 33 vCPU-hours."]}}